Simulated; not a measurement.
{"formula": "Na2MnF4", "space_group": "Pbam", "property": "relaxed structure and formation energy", "method": {"name": "r²SCAN+U (U = 1.7 eV on Mn)", "program": "dft", "known_error": "On oxides and halides with a U in our tests, it missed measured formation enthalpies by 0.03 eV per atom and volumes by 1% on average. Its competing phases and elements may have used any of our builds. Put on one zero, their energies agreed within 0.13 meV per atom in nine of ten, but about one magnetic run in fifty ended in another state."}, "notes": ["A learned potential took the relaxation's first steps, and DFT finished it. No distortion of lower symmetry was looked for, except any that an order of spins or orbitals brings, so the crystal may be unstable against one.", "The hull is built from a list of measured and predicted phases of these elements, in the same method. Most of those were relaxed by a learned potential and then loosely by DFT, which in a few left the potential's cell as it was.", "The energies of the metals with a U, and of O₂, F₂ and Cl₂, each have a shift that is fitted to measured formation enthalpies.", "In our tests on fluorides of Cr and Co, the method favoured the metal's higher valence by about 0.2 eV per metal atom, which bears on the energy above the hull.", "A label such as F1 counts that element's sites, in the structure's order.", "The formation energy is relative to bcc Na, Mn's fitted energy and F₂'s fitted energy.", "In our tests on five chlorides and bromides, the gap in r²SCAN with a U was up to 1.5 eV too narrow. We have tested no fluoride, whose gap may be several eV too narrow.", "r²SCAN+U can choose the wrong magnetic order, or give one to a crystal that really has none."], "caution": "Some of these results are doubtful; see the notes after them.", "structure": {"cell": {"a": 5.616, "b": 9.65, "c": 3.26}, "sites": [["Na", "4g", 0.0675, 0.3185, 0], ["Mn", "2b", 0, 0, 0.5], ["F", "4g", 0.2381, 0.0433, 0], ["F", "4h", 0.142, 0.801, 0.5]], "relaxed_in": "r²SCAN+U (U = 1.7 eV on Mn)", "before_relaxation": {"source": "a calculated one, made by putting other elements into a structure from the Materials Project or the Crystallography Open Database and relaxing it with the learned potential PET-OMat", "space_group": "Pbam", "cell": {"a": 5.696, "b": 9.952, "c": 3.308}, "sites": [["Na", "4g", 0.0642, 0.3189, 0], ["Mn", "2b", 0, 0, 0.5], ["F", "4g", 0.2372, 0.0427, 0], ["F", "4h", 0.142, 0.8036, 0.5]]}}, "values": {"formation_energy_eV_per_atom": -2.972, "energy_above_hull_meV_per_atom": 0, "band_gap_eV": 3.69, "gap_is_direct": false, "least_direct_gap_eV": 3.86, "density_g_per_cm3": 3.33, "volume_Å3_per_atom": 12.62, "magnetic_order": "antiferromagnetic", "kind_of_order_is_decided_in_this_method": false, "net_moment_μB_per_formula_unit": 0.0, "dimensions_of_bonding": 3, "is_polar": false, "nearest_neighbours_Å": {"Mn–F": 2.08, "Na–F": 2.28}, "neighbours": {"Na": "7 F (6 at 2.28 to 2.43 and 1 at 2.82 Å)", "Mn": "6 F (2 at 2.08 and 4 at 2.15 Å) [MnF₆ octahedron, angles 81 to 99°]", "F1": "2 Mn at 2.15 Å and 3 Na (1 at 2.28, 1 at 2.43 and 1 at 2.82 Å)", "F2": "1 Mn at 2.08 Å and 4 Na (2 at 2.31 and 2 at 2.32 Å)"}, "shortest_distances_of_other_pairs_Å": {"Na–Na": 3.1, "Mn–Mn": 3.26, "Na–Mn": 3.41}, "lowest_mixture_of_other_formulas": [{"formula": "NaMnF3", "space_group": "Pnma", "share_of_atoms": 0.714, "formation_energy_eV_per_atom": -2.974, "structure_is_from": "the Materials Project"}, {"formula": "NaF", "space_group": "Fm-3m", "share_of_atoms": 0.286, "formation_energy_eV_per_atom": -2.962, "structure_is_from": "the Materials Project"}], "energy_above_that_mixture_meV_per_atom": -1}, "notes_on_the_results": {"notes": ["Through its 7 F, Na shares faces with 2 Na, edges with 3 Na and 4 Mn, and corners with 6 Na and 2 Mn. Through its 6 F, Mn shares edges with 8 Na and 2 Mn, and corners with 4 Na.", "Another structure of this formula, one built by analogy in space group P4_322, lies 23 meV per atom above the crystal.", "Not all of this formula's structures in our list were calculated, and another may lie nearer to the crystal in energy than the one that is 23 meV per atom higher.", "The relaxed crystal is itself among the listed phases, one built by analogy with a form of Na₂CrF₄.", "The magnetic order is undecided, since the lowest states are too close to rank with confidence.", "The gap depends on the order: in r²SCAN+U and on the same k-points, another state, with a net moment of 5.0 μB per formula unit, has a gap that is 0.27 eV narrower.", "Occupations of the d shells' natural orbitals, out of 1 for each spin, with U = 1.7 eV on Mn: Mn, majority 1.00 × 4, 0.99 and minority 0.08, 0.07, 0.03, 0.02 × 2.", "The band gap is indirect, from the zone-boundary point k = (0.5, 0, 0.5) to Γ. The least direct gap lies at Γ. Here k is in the reciprocal axes of the conventional cell."]}, "run_times": {"relaxation_and_ground_state": ["The learned potential PET-OMat, first guess at the structure, which DFT may not use (14 atoms): 9 s on 4 vCPUs (AMD EPYC).", "r²SCAN+U single point, 11 runs (spin-polarised): from 5 s (14 atoms, 60 k-points, light settings) to 26 s (28 atoms, 24 k-points, light settings) on 4 vCPUs, summing to 2.8 min.", "r²SCAN+U single point, 3 runs (spin-polarised): from 7 s (56 atoms, 16 k-points, light settings) to 8 s (14 atoms, 210 k-points) on 16 vCPUs, summing to 22 s.", "r²SCAN+U relaxation (14 atoms, 60 k-points, spin-polarised, 6 steps): 23 s on 16 vCPUs (Intel Xeon).", "r²SCAN+U single point with band energies, 2 runs (14 atoms, 210 k-points, spin-polarised): 10 s (bands at 20 k-points) and 13 s (bands at 117 k-points) on 16 vCPUs.", "Together these used 30 vCPU-minutes."]}}